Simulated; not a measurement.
{"formula": "Mg", "space_group": "P6_3/mmc", "property": "relaxed structure and ground state", "method": {"name": "RPBE", "program": "dft", "in_general": "The crystal is relaxed with density functional theory in a plane-wave PAW code, using RPBE, a GGA functional, with spin. DFT starts from a learned potential's guess (PET-MAD or PET-OMat) where that lies near the starting structure, and from the starting structure too where the guess goes far. A few collinear magnetic orders are tried wherever a moment survives, and the relaxation keeps the starting symmetry unless such an order lowers it. All this is at 0 K, for perfectly ordered crystals, without zero-point energy, spin–orbit coupling, a Hubbard U or long-range dispersion forces."}, "values": {"volume_Å3_per_atom": 23.71, "density_g_per_cm3": 1.7, "formation_energy_eV_per_atom": 0.0, "band_gap_eV": 0.0, "magnetic_order": "none"}, "structure": {"cell": {"a": 3.23, "c": 5.247}, "sites": [["Mg", "2c", "1/3", "2/3", 0.25]], "relaxed_in": "RPBE", "starting_structure": "a measured one from the Crystallography Open Database", "before_relaxation": {"space_group": "P6_3/mmc", "cell": {"a": 3.209, "c": 5.21}, "sites": [["Mg", "2c", "1/3", "2/3", 0.25]]}}, "measured": ["Measured at 298 K: a = 3.209 Å and c = 5.210 Å (Straumanis, Journal of Applied Physics, 1949; COD 9012001). The relaxed volume is 2.0% larger."], "notes_on_the_results": {"notes": ["Relaxed Mg: space group P6_3/mmc, 2 atoms in the primitive cell, 23.71 Å³ per atom, 1.70 g/cm³", "Neighbours: Mg has 12 Mg (6 at 3.22 and 6 at 3.23 Å) [anticuboctahedron].", "Formation energy: 0.000 eV per atom, from hcp Mg (space group P6_3/mmc).", "Magnetism: no moments survive from a start with parallel spins.", "Band gap (RPBE): none, so it is a metal. The density of states at the Fermi level, averaged over about 0.1 eV, is 0.43 per eV per atom."]}, "run_times": {"this_calculation": ["RPBE single point (2 atoms, 245 k-points, spin-polarised): 1 s on 4 vCPUs (AMD EPYC).", "RPBE relaxation, 2 runs (2 atoms, 4 steps): 3 s (2,560 k-points) and 6 s (5,733 k-points) on 4 vCPUs (AMD EPYC).", "RPBE single point with band energies (2 atoms, 1,152 k-points, bands at 326 k-points): 2 s on 4 vCPUs (AMD EPYC).", "Together these used 48 vCPU-seconds."]}}